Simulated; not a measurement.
{"formula": "La3In5", "space_group": "Cmcm", "property": "electric field gradients and quadrupole couplings", "method": {"name": "r²SCAN", "program": "dft", "known_error": "In our tests on 74 crystals, 83 quadrupole couplings of various elements lay typically 10% from the measured ones, and within 25% four times in five, though small ones can be far off."}, "notes": ["The gradients are for atoms at rest. Vzz is the tensor's principal value of largest size. A coupling is the size of eQVzz/h, for the isotope's tabulated quadrupole moment Q (Stone, IAEA, INDC(NDS)-0833, 2021). A site's number counts its element's sites in the structure's order.", "Spin–orbit coupling is left out, which can move the gradients at and beside In. In our tests it moved some heavy elements' by next to nothing, and Bi's in Bi₂Se₃ by over half."], "caution": "Some of these results are doubtful; see the notes after them.", "structure": {"cell": {"a": 10.422, "b": 8.487, "c": 10.71}, "sites": [["La", "4c", 0, 0.1369, 0.25], ["La", "8e", 0.2968, 0, 0], ["In", "4c", 0, 0.5195, 0.25], ["In", "8f", 0, 0.1919, 0.5538], ["In", "8g", 0.2069, 0.7896, 0.25]], "relaxed_in": "r²SCAN", "starting_structure": "a calculated one from the Open Quantum Materials Database"}, "values": {"sites": {"La1": {"Vzz_1e21_V_per_m2": -2.07, "asymmetry": 0.06, "isotope": "139La", "quadrupole_coupling_size_MHz": 10.3, "highest_NQR_line_MHz": 2.21}, "La2": {"Vzz_1e21_V_per_m2": 3.79, "asymmetry": 0.62, "isotope": "139La", "quadrupole_coupling_size_MHz": 18.9, "highest_NQR_line_MHz": 3.88}, "In1": {"Vzz_1e21_V_per_m2": -9.42, "asymmetry": 0.72, "Vzz_axis": "along c", "isotope": "115In", "quadrupole_coupling_size_MHz": 176, "highest_NQR_line_MHz": 28.0}, "In2": {"Vzz_1e21_V_per_m2": 6.88, "asymmetry": 0.26, "Vzz_axis": "towards a neighbouring In", "isotope": "115In", "quadrupole_coupling_size_MHz": 128, "highest_NQR_line_MHz": 21.3}, "In3": {"Vzz_1e21_V_per_m2": 9.19, "asymmetry": 0.23, "Vzz_axis": "towards a neighbouring In", "isotope": "115In", "quadrupole_coupling_size_MHz": 172, "highest_NQR_line_MHz": 28.5}}}, "ground_state": {"method": "r²SCAN", "program": "dft", "energy_above_hull_meV_per_atom": 0, "magnetic_order": "none"}, "notes_on_the_results": {"notes": ["By Löwdin's projections, In1's p orbital along the axis of Vzz holds 0.74 electrons, and the two across it 0.63 each on average; In2's p orbital along the axis of Vzz holds 0.65 electrons, and the two across it 0.76 each on average; In3's p orbital along the axis of Vzz holds 0.63 electrons, and the two across it 0.77 each on average. These counts move charge from anions to cations, so they compare only between sites with like neighbours, and to about 0.03 electron. In our tests an imbalance of under 0.2 electron followed the gradient poorly.", "At La1 and La2, a coarser mesh of k-points may change the gradient by up to a quarter, or by 0.04 × 10²¹ V/m² where it is small."]}, "run_times": {"this_property": ["r²SCAN single point with electric field gradients, 2 runs (16 atoms): 17 s (192 k-points) and 22 s (384 k-points) on 16 vCPUs (AMD EPYC).", "r²SCAN single point (16 atoms, 192 k-points): 18 s on 16 vCPUs (AMD EPYC).", "Together these used 15 vCPU-minutes."]}}